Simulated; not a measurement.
{"formula": "CrWO4", "space_group": "P2_1/c", "property": "electric field gradients and quadrupole couplings", "method": {"name": "r²SCAN+U (U = 1 eV on Cr and 3 eV on W)", "program": "dft", "known_error": "In our tests on 74 crystals, none a known magnet or with a U, 83 quadrupole couplings lay typically 10% from the measured ones, but small ones can be far off, and in four salts with nearly degenerate d orbitals Fe's Mössbauer splittings were mostly 1.6 to 3 times too large."}, "notes": ["The gradients are for atoms at rest. Vzz is the tensor's principal value of largest size. A coupling is the size of eQVzz/h, for the isotope's tabulated quadrupole moment Q (Stone, IAEA, INDC(NDS)-0833, 2021). A site's number counts its element's sites in the structure's order.", "Spin–orbit coupling is left out, which can move the gradients at and beside W. In our tests it moved some heavy elements' by next to nothing, and Bi's in Bi₂Se₃ by over half.", "We haven't compared a gradient at W with measurement, so the known error doesn't cover it.", "The gradients are those of the magnetic state, whose order, uneven filling of the orbitals or slight distortion can give a site a gradient or an asymmetry that the structure's symmetry forbids. Where it makes a site's atoms differ, the largest is given. An NQR line leaves out the hyperfine field of that order, which would split it.", "The remaining notes are on the crystal's structure and ground state.", "The gap in r²SCAN+U may be too narrow, but a U on Mo or W can also open a gap in a crystal that is really a metal.", "The magnetic orders were compared without spin–orbit coupling, which is strong on W, and can change which is lowest.", "r²SCAN+U can choose the wrong magnetic order, or give one to a crystal that really has none."], "caution": "The crystal's structure or ground state is in some doubt; see the notes after the results.", "values": {"sites": {"Cr": {"Vzz_1e21_V_per_m2": 3.76, "asymmetry": 0.21, "isotope": "53Cr", "quadrupole_coupling_size_MHz": 13.6, "highest_NQR_line_MHz": 6.87}, "W": {"Vzz_1e21_V_per_m2": -34.9, "asymmetry": 0.14}, "O1": {"Vzz_1e21_V_per_m2": -3.32, "asymmetry": 0.56, "Vzz_axis": "at 89° to its shortest bond (to W)", "isotope": "17O", "quadrupole_coupling_size_MHz": 2.05, "highest_NQR_line_MHz": 0.585}, "O2": {"Vzz_1e21_V_per_m2": -3.36, "asymmetry": 0.55, "Vzz_axis": "at 89° to its shortest bond (to W)", "isotope": "17O", "quadrupole_coupling_size_MHz": 2.08, "highest_NQR_line_MHz": 0.593}}}, "structure": {"cell": {"a": 5.51, "b": 4.559, "c": 5.533, "beta": 112.28}, "sites": [["Cr", "2a", 0, 0, 0], ["W", "2d", 0.5, 0, 0.5], ["O", "4e", 0.1564, 0.1909, 0.3491], ["O", "4e", 0.3494, 0.6994, 0.6507]], "relaxed_in": "r²SCAN+U (U = 1 eV on Cr and 3 eV on W)", "starting_structure": "a calculated one from the Alexandria database"}, "ground_state": {"method": "r²SCAN+U", "program": "dft", "energy_above_hull_meV_per_atom": 34, "magnetic_order": "ferromagnetic"}, "notes_on_the_results": {"notes": ["By Löwdin's projections, O1's p orbital along the axis of Vzz holds 1.71 electrons, and the two across it 1.64 each on average; O2's p orbital along the axis of Vzz holds 1.71 electrons, and the two across it 1.64 each on average. These counts move charge from anions to cations, so they compare only between sites with like neighbours, and to about 0.03 electron. In our tests an imbalance of under 0.2 electron followed the gradient poorly.", "The remaining notes are on the crystal's structure and ground state.", "The crystal lies 34 meV per atom above another structure of this formula, one from the Materials Project in space group Cmmm.", "The electrons with a U may settle in several states, and this is the lowest that a search found in this cell."]}, "run_times": {"this_property": ["r²SCAN+U single point with electric field gradients (12 atoms, 336 k-points, spin-polarised): 28 s on 16 vCPUs (AMD EPYC).", "r²SCAN+U single point (12 atoms, 336 k-points, spin-polarised): 32 s on 16 vCPUs (AMD EPYC).", "Together these used 16 vCPU-minutes."]}}